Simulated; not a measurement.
{"formula": "La5Fe3Al2", "space_group": "I2_13", "property": "a calculation that gave no result", "of": {"calculation": "small strains"}, "method": {"name": "small strains, for the crystal as relaxed in r²SCAN", "program": "The DFT code for the ground state"}, "notes": ["The remaining notes are on the crystal's structure and ground state.", "r²SCAN puts the magnetic metals Cr, Fe and Co too low in energy beside many of their compounds, so one that has been made can seem unstable, most of all where that element is among its competing phases.", "r²SCAN can give a metal moments that are too large, or that the real one lacks, and can choose the wrong order."], "caution": "The crystal's structure or ground state is in some doubt; see the notes after the results.", "structure": {"cell": {"a": 9.975}, "sites": [["La", "8a", 0.1035, 0.1035, 0.1035], ["La", "12b", 0.44, 0, 0.25], ["Fe", "12b", 0.8577, 0, 0.25], ["Al", "8a", 0.2932, 0.2932, 0.2932]], "relaxed_in": "r²SCAN", "starting_structure": "a guess, made by putting other elements into another crystal's structure, and relaxing or resizing it with learned potentials"}, "ground_state": {"method": "r²SCAN", "program": "dft", "energy_above_hull_meV_per_atom": 214, "magnetic_order": "antiferromagnetic"}, "notes_on_the_results": {"notes": ["A strained cell's calculation didn't finish.", "The remaining notes are on the crystal's structure and ground state.", "A non-collinear magnetic order, of which none was calculated, is likely to be lower.", "In its magnetic order, a distortion strains the crystal by up to 0.8% and shifts atoms by up to 0.05 Å, which is averaged out in the structure that is given."]}, "run_times": {"this_calculation": ["r²SCAN relaxation in a fixed cell for the elastic constants, 4 runs (40 atoms, 5×5×5 k-mesh, spin-polarised): from 9.7 min to 11 min (both of those: 6 steps) on 16 vCPUs (Intel Xeon), summing to 43 min.", "r²SCAN relaxation in a fixed cell for the elastic constants, unfinished (40 atoms, 5×5×5 k-mesh, spin-polarised): 9.6 h on 16 vCPUs (Intel Xeon).", "Together these used 166 vCPU-hours."]}}